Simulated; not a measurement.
{"formula": "C24H26N4O14Zn", "space_group": "P-1", "property": "relaxed structure and formation energy", "method": {"name": "r²SCAN+rVV10", "program": "dft", "known_error": "On molecular and organic crystals with hydrogen in our tests, none with a Hubbard U, it put 14 formation energies 0.1 eV per atom below their measured enthalpies, and made volumes 5% too small, on average. Its competing phases and elements may have used any of our builds. Put on one zero, their energies agreed within 0.13 meV per atom in nine of ten, but about one magnetic run in fifty ended in another state."}, "notes": ["The hull is built from a list of measured and predicted phases of these elements, in the same method. Most of those were relaxed by a learned potential and then loosely by DFT, which in a few left the potential's cell as it was.", "The formation energy leaves out zero-point energy, which matters with so much hydrogen.", "The cohesive energy is relative to free atoms, and not to free molecules.", "An organic compound can lie far above the hull and still keep, since its bonds change only over high barriers.", "The groups are judged by their atoms' distances, and leave out bonds to metals.", "A label such as N1 counts that element's sites, in the structure's order.", "The formation energy is relative to N₂ molecules, H₂ molecules, hcp Zn, graphite and O₂ molecules.", "Our list of phases has no other structure of this formula, so none was compared."], "caution": "Some of these results are doubtful; see the notes after them.", "structure": {"cell": {"a": 6.929, "b": 6.658, "c": 15.133, "alpha": 98.99, "beta": 91.06, "gamma": 113.67}, "sites": [["N", "2i", 0.1062, 0.2859, 0.8546], ["N", "2i", 0.488, 0.7603, 0.5202], ["H", "2i", 0.0866, 0.7036, 0.5102], ["H", "2i", 0.1363, 0.3154, 0.361], ["H", "2i", 0.1724, 0.8064, 0.3411], ["H", "2i", 0.2045, 0.7708, 0.1742], ["H", "2i", 0.179, 0.2371, 0.6026], ["H", "2i", 0.2491, 0.5567, 0.0011], ["H", "2i", 0.3052, 0.8093, 0.036], ["H", "2i", 0.3003, 0.2071, 0.1155], ["H", "2i", 0.4006, 0.8351, 0.8222], ["H", "2i", 0.4277, 0.1938, 0.0272], ["H", "2i", 0.4207, 0.3458, 0.8786], ["H", "2i", 0.3841, 0.1825, 0.3063], ["H", "2i", 0.4828, 0.3296, 0.7154], ["Zn", "1a", 0, 0, 0], ["C", "2i", 0.013, 0.2359, 0.185], ["C", "2i", 0.0371, 0.7739, 0.2953], ["C", "2i", 0.0291, 0.7181, 0.6502], ["C", "2i", 0.0602, 0.7558, 0.2044], ["C", "2i", 0.1194, 0.7583, 0.7378], ["C", "2i", 0.1512, 0.7262, 0.5785], ["C", "2i", 0.1575, 0.2523, 0.6736], ["C", "2i", 0.2986, 0.3166, 0.8264], ["C", "2i", 0.3324, 0.8013, 0.7536], ["C", "2i", 0.3267, 0.3014, 0.736], ["C", "2i", 0.3615, 0.7621, 0.5958], ["C", "2i", 0.4541, 0.7972, 0.6823], ["O", "2i", 0.0883, 0.8478, 0.8918], ["O", "2i", 0.0793, 0.2964, 0.9412], ["O", "2i", 0.2093, 0.308, 0.2022], ["O", "2i", 0.3078, 0.1077, 0.0602], ["O", "2i", 0.3638, 0.6978, 0.0304], ["O", "2i", 0.3338, 0.2321, 0.4652], ["O", "2i", 0.4114, 0.7507, 0.4449]], "relaxed_in": "r²SCAN+rVV10", "before_relaxation": {"source": "a measured one from the Crystallography Open Database", "space_group": "P-1", "cell": {"a": 7.107, "b": 7.199, "c": 15.068, "alpha": 95.82, "beta": 91.21, "gamma": 116.16}, "sites": [["N", "2i", 0.1169, 0.2832, 0.8536], ["N", "2i", 0.4789, 0.7606, 0.5242], ["H", "2i", 0.0913, 0.7064, 0.5237], ["H", "2i", 0.1113, 0.2999, 0.3574], ["H", "2i", 0.1379, 0.7838, 0.3331], ["H", "2i", 0.1731, 0.7675, 0.1813], ["H", "2i", 0.1798, 0.2594, 0.6129], ["H", "2i", 0.261, 0.569, 0.0031], ["H", "2i", 0.281, 0.754, 0.0245], ["H", "2i", 0.3155, 0.1679, 0.1082], ["H", "2i", 0.3842, 0.8378, 0.8152], ["H", "2i", 0.3925, 0.167, 0.0271], ["H", "2i", 0.4161, 0.3391, 0.8641], ["H", "2i", 0.4181, 0.1779, 0.3036], ["H", "2i", 0.4592, 0.3289, 0.7131], ["Zn", "1a", 0, 0, 0], ["C", "2i", 0.0135, 0.2184, 0.1826], ["C", "2i", 0.0247, 0.7594, 0.2937], ["C", "2i", 0.0287, 0.7284, 0.6532], ["C", "2i", 0.0458, 0.7504, 0.2033], ["C", "2i", 0.1168, 0.7699, 0.741], ["C", "2i", 0.1479, 0.7293, 0.5823], ["C", "2i", 0.1645, 0.2676, 0.6741], ["C", "2i", 0.3041, 0.3136, 0.8237], ["C", "2i", 0.3249, 0.808, 0.7568], ["C", "2i", 0.3294, 0.3068, 0.7337], ["C", "2i", 0.3535, 0.7648, 0.6], ["C", "2i", 0.4443, 0.8019, 0.6862], ["O", "2i", 0.0875, 0.8678, 0.8922], ["O", "2i", 0.0922, 0.2867, 0.9416], ["O", "2i", 0.2065, 0.2892, 0.1991], ["O", "2i", 0.3048, 0.1033, 0.0606], ["O", "2i", 0.3398, 0.6877, 0.025], ["O", "2i", 0.3424, 0.2131, 0.4604], ["O", "2i", 0.4013, 0.7374, 0.4486]]}}, "values": {"formation_energy_eV_per_atom": -0.361, "energy_above_hull_meV_per_atom": 317, "cohesive_energy_eV_per_atom": 4.8, "band_gap_eV": 1.97, "gap_is_direct": false, "least_direct_gap_eV": 1.98, "density_g_per_cm3": 1.74, "volume_Å3_per_atom": 9.12, "magnetic_order": "none", "covalent_groups_of_non_metals_per_formula_unit": {"C5H5NO": 2, "C7H4NO4": 2, "H2O": 4}, "dimensions_of_bonding": 0, "is_polar": false, "nearest_neighbours_Å": {"H–O": 0.97, "H–C": 1.08, "N–O": 1.23, "C–O": 1.25, "C–C": 1.38, "Zn–O": 2.02}, "neighbours": {"N1": "1 O at 1.32 Å and 2 C at 1.35 Å", "N2": "2 O at 1.23 Å (123° apart) and 1 C at 1.46 Å", "H1, H2, H3, H4, H5, H9, H11, H12 and H13": "1 C at 1.08 Å", "H6, H8 and H10": "1 O at 0.98 to 1.00 Å, facing 1 O at 1.63 to 1.74 Å (O–H···O 161 to 171°)", "H7": "1 O at 0.97 Å, facing 1 O at 1.96 Å (O–H···O 157°)", "Zn": "6 O (2 at 2.02, 2 at 2.09 and 2 at 2.16 Å) [ZnO₆ octahedron]", "C1": "2 O at 1.25 and 1.27 Å (126° apart) and 1 C at 1.50 Å", "C2, C3, C6, C7, C9, C10 and C12": "1 H at 1.08 Å and 2 C at 1.38 to 1.40 Å (C–C–C 118 to 120°)", "C4 and C8": "1 H at 1.08 Å, 1 N at 1.35 Å and 1 C at 1.38 Å (N–C–C 120°)", "C5": "3 C (1 at 1.39, 1 at 1.40 and 1 at 1.50 Å)", "C11": "2 C at 1.39 Å and 1 N at 1.46 Å", "O1": "1 C at 1.27 Å and 1 Zn at 2.02 Å (C–O–Zn 127°)", "O2": "1 N at 1.32 Å and 1 Zn at 2.16 Å (N–O–Zn 119°)", "O3": "1 C at 1.25 Å", "O4": "2 H at 0.99 and 1.00 Å (109° apart) and 1 Zn at 2.09 Å", "O5": "2 H at 0.97 and 0.98 Å (106° apart)", "O6 and O7": "1 N at 1.23 Å"}, "lowest_mixture_of_other_formulas": [{"formula": "(NH4)4(CO3)(HCO3)2·H2O", "space_group": "Fmm2", "share_of_atoms": 0.383, "formation_energy_eV_per_atom": -0.915, "structure_is_from": "the Materials Project"}, {"formula": "C", "share_of_atoms": 0.304}, {"formula": "(NH4)2CO3·H2O", "space_group": "Pnma", "share_of_atoms": 0.141, "formation_energy_eV_per_atom": -0.855, "structure_is_from": "OQMD"}, {"formula": "H2O", "space_group": "R-3", "share_of_atoms": 0.099, "formation_energy_eV_per_atom": -1.067, "structure_is_from": "the Materials Project"}, {"formula": "Zn7(CO3)2(OH)10", "space_group": "C2/c", "share_of_atoms": 0.072, "formation_energy_eV_per_atom": -1.403, "structure_is_from": "the Materials Project"}], "energy_above_that_mixture_meV_per_atom": 317}, "measured": ["Measured at an unlisted temperature: a = 7.107 Å, b = 7.199 Å, c = 15.068 Å, α = 95.82°, β = 91.21° and γ = 116.16° (Inorganic Chemistry, 2008; COD 4304169). The relaxed volume is 8.4% smaller. In the measured cell, the relaxed fractional coordinates put every atom but H within 0.19 Å of its measured place, and every H within 0.38 Å. A measured place of H is often rough, above all where it was found with X-rays, which hardly see H and put it too near the atom that it is bonded to."], "notes_on_the_results": {"notes": ["DFT reaches this structure both by itself and after a learned potential has taken the relaxation's first steps. No distortion of lower symmetry was looked for, except any that an order of spins or orbitals brings, so the crystal may be unstable against one.", "Its volume ends 8% smaller and its cell's b ends 8% shorter than in the measured structure from which it began. The calculation leaves out thermal and zero-point expansion.", "The strongest bonds, judged by their lengths, form separate ZnC₂₄O₁₂N₄H₂₂ and H₂O groups, and the shortest contact between those is H–O at 1.67 Å. Between atoms other than H it is O–O at 2.65 Å.", "No moments survive from a start with parallel spins.", "The band gap is indirect, from the zone-boundary point k = (0.5, −0.5, 0) to the zone-boundary point k = (0.5, 0, −0.5). The least direct gap lies at the zone-boundary point k = (0, 0.5, 0). Here k is in the reciprocal axes of the conventional cell.", "In our tests on crystals of molecules, so narrow a gap in r²SCAN+rVV10 was typically 25 to 40% narrower than HSE06's, which may itself be too narrow."]}, "run_times": {"relaxation_and_ground_state": ["The learned potential PET-MAD, first guess at the structure, which DFT may not use (69 atoms): 46 s on 4 vCPUs (AMD EPYC).", "r²SCAN+rVV10 single point, 2 runs (69 atoms, 18 k-points, spin-polarised): 10 to 37 s each on 16 vCPUs.", "r²SCAN+rVV10 relaxation, 5 runs (69 atoms): from 17 s (60 k-points, 2 steps) to 31 s (18 k-points, 13 steps) on 16 vCPUs, summing to 1.8 min.", "r²SCAN+rVV10 single point with band energies, 2 runs (69 atoms, 18 k-points): 12 s (bands at 29 k-points) and 21 s (bands at 54 k-points) on 16 vCPUs (AMD EPYC).", "Together these used 53 vCPU-minutes."]}}